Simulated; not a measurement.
{"formula": "Sr2Ni3CuSb4", "space_group": "P-4m2", "property": "relaxed structure and formation energy", "method": {"name": "r²SCAN", "program": "dft", "known_error": "On compounds other than oxides and halides in our tests, it missed measured formation enthalpies by 0.06 eV per atom and volumes by 1.6% on average. Its competing phases and elements may have used any of our builds. Put on one zero, their energies agreed within 0.13 meV per atom in nine of ten, but about one magnetic run in fifty ended in another state."}, "notes": ["A learned potential took the relaxation's first steps, and DFT finished it. No distortion of lower symmetry was looked for, except any that an order of spins or orbitals brings, so the crystal may be unstable against one.", "The values with spin–orbit coupling rest on a further run, with no atom moved. All the others leave it out.", "The hull is built from a list of measured and predicted phases of these elements, in the same method. Most of those were relaxed by a learned potential and then loosely by DFT, which in a few left the potential's cell as it was.", "In our tests the cohesive energies of 22 transition metals missed by 0.4 eV per atom on average, and a compound carries its elements' errors in proportion.", "The states at the Fermi level are averaged over about 0.1 eV.", "A label such as Ni1 counts that element's sites, in the structure's order.", "Our list of phases has no other structure of this formula, so none was compared."], "values": {"formation_energy_eV_per_atom": -0.563, "energy_above_hull_meV_per_atom": 25, "cohesive_energy_eV_per_atom": 3.73, "band_gap_eV": 0.0, "states_at_fermi_level_per_eV_per_atom": 0.46, "unenhanced_sommerfeld_coefficient_mJ_per_K2_per_mol_of_atoms": 1.09, "density_g_per_cm3": 7.13, "volume_Å3_per_atom": 21.0, "magnetic_order": "none", "formation_energy_with_spin_orbit_eV_per_atom": -0.561, "band_gap_with_spin_orbit_eV": 0.0, "states_at_fermi_level_with_spin_orbit_per_eV_per_atom": 0.46, "dimensions_of_bonding": 3, "is_polar": false, "nearest_neighbours_Å": {"Ni–Sb": 2.56, "Cu–Sb": 2.63, "Sr–Ni": 3.37}, "neighbours": {"Sr": "6 Ni (2 at 3.37 and 4 at 3.49 Å), 2 Cu at 3.37 Å and 8 Sb (4 at 3.39 and 4 at 3.48 Å) [1 more Sb at 3.87 Å]", "Ni1": "4 Sb at 2.63 Å, 4 Cu at 3.19 Å and 4 Sr at 3.37 Å", "Ni2": "5 Sb (1 at 2.56 and 4 at 2.58 Å) and 4 Sr at 3.49 Å", "Cu": "4 Sb at 2.63 Å, 4 Ni at 3.19 Å and 4 Sr at 3.37 Å", "Sb1 and Sb2": "4 Ni at 2.58 Å, 4 Sb at 3.19 Å and 4 Sr at 3.48 Å", "Sb3": "3 Ni (1 at 2.56 and 2 at 2.63 Å), 2 Cu at 2.63 Å and 4 Sr at 3.39 Å [1 more Sr at 3.87 Å]"}, "lowest_mixture_of_other_formulas": [{"formula": "NiSb", "space_group": "P6_3/mmc", "share_of_atoms": 0.44, "formation_energy_eV_per_atom": -0.255, "structure_is_from": "the Materials Project"}, {"formula": "SrCuSb", "space_group": "P6_3/mmc", "share_of_atoms": 0.3, "formation_energy_eV_per_atom": -0.835, "structure_is_from": "the Materials Project"}, {"formula": "Sr5Sb4", "space_group": "Cmce", "share_of_atoms": 0.18, "formation_energy_eV_per_atom": -1.251, "structure_is_by_analogy": true}, {"formula": "Ni", "share_of_atoms": 0.08}], "energy_above_that_mixture_meV_per_atom": 25}, "structure": {"cell": {"a": 4.509, "c": 10.326}, "sites": [["Sr", "2g", 0, 0.5, 0.2431], ["Ni", "1a", 0, 0, 0], ["Ni", "2g", 0, 0.5, 0.6205], ["Cu", "1b", 0.5, 0.5, 0], ["Sb", "1c", 0.5, 0.5, 0.5], ["Sb", "1d", 0, 0, 0.5], ["Sb", "2g", 0, 0.5, 0.8687]], "relaxed_in": "r²SCAN", "before_relaxation": {"source": "a calculated one from the Alexandria database", "space_group": "P-4m2", "cell": {"a": 4.556, "c": 10.337}, "sites": [["Sr", "2g", 0, 0.5, 0.2421], ["Ni", "1a", 0, 0, 0], ["Ni", "2g", 0, 0.5, 0.6211], ["Cu", "1b", 0.5, 0.5, 0], ["Sb", "1c", 0.5, 0.5, 0.5], ["Sb", "1d", 0, 0, 0.5], ["Sb", "2g", 0, 0.5, 0.8696]]}}, "notes_on_the_results": {"notes": ["The formation energy is relative to fcc Sr (ferromagnetic in r²SCAN, unlike the real metal; the moments lower that metal by about 8 meV per Sr atom), ferromagnetic fcc Ni, fcc Cu and rhombohedral Sb.", "No lower state came from starting with parallel or opposed spins."]}, "run_times": {"relaxation_and_ground_state": ["The learned potential PET-OMat, first guess at the structure, which DFT may not use (10 atoms): 7 s on 4 vCPUs (AMD EPYC).", "r²SCAN single point, 10 runs: from 13 s (10 atoms, 144 k-points, light settings) to 54 s (20 atoms, 72 k-points, spin-polarised, light settings) on 4 vCPUs (AMD EPYC), summing to 4.7 min.", "r²SCAN single point (20 atoms, 72 k-points, spin-polarised, light settings): 30 s on 16 vCPUs (AMD EPYC).", "r²SCAN relaxation (10 atoms, 196 k-points, 4 steps): 16 s on 16 vCPUs (AMD EPYC).", "r²SCAN single point with band energies (10 atoms, 216 k-points, bands at 121 k-points): 17 s on 16 vCPUs (AMD EPYC).", "r²SCAN single point with density of states (10 atoms, 147 k-points, 1,176-point k-mesh for the density of states): 15 s on 16 vCPUs (AMD EPYC).", "r²SCAN+SOC single point with density of states (10 atoms, 147 k-points, 1,176-point k-mesh for the density of states): 54 s on 16 vCPUs (AMD EPYC).", "Together these used 54 vCPU-minutes."]}}